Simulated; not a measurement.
{"series": "Capture at the levels of Li_Zn–v_Ga in crystalline InGaZnO₄, with Ga and Zn ordered in rows", "what_changes": "the charge", "about": "These values are gathered from the members' own records, and the series may have further members that aren't given here. A pair of members is compared in the methods that have both. The methods disagree on it if two put it in opposite orders, each by more than any stated margin, and it's otherwise too close to tell if one is within that margin. Signs are counted likewise. A percentage is null where the mean size is within the margin. Agreement between methods doesn't show that they're right.", "quantities": [{"quantity": "the level above the valence band, in eV", "methods_and_checks": ["DFT, in supercells of 120 to 224 sites, with the screened hybrid HSE06, r²SCAN with 1/ε∞ of exact exchange (DD-r²SCAN), the middle-range hybrid HISS and plain r²SCAN. Each has its own band edges and its own curves, along the line between the two charges' minima. A small v is a vacancy. HSE06's levels passed their lab check, missing 55 measured ones, mostly in Si, Ge and GaN, by 0.13 eV on average (10% of the gap), while HISS's and r²SCAN's failed it. HSE06's differences within a host missed by 0.14 eV, nearly their own mean size, its only three in oxides were about 0.4 eV too shallow, and no gate oxide or silicon nitride was checked."], "members": [{"member": "(+2/+1)", "note": "Its own record has further notes. It's outside the gap in r²SCAN.", "HSE06": 0.64, "DD-r²SCAN": 1.29, "HISS": 1.18}, {"member": "(+1/0)", "note": "Its own record has further notes.", "HSE06": 0.88}, {"member": "(0/-1)", "note": "Its own record has further notes.", "HSE06": 1.66}, {"member": "(-1/-2)", "note": "-2 is never the stable charge.", "HSE06": 2.29, "DD-r²SCAN": 2.85, "HISS": 2.79, "r²SCAN": 1.31}], "agreement": {"margin": 0.03, "all methods": {"on_each_member's_sign": {"disagree": 0}, "on_each_pair's_order": {"disagree": 0}}, "DD-r²SCAN against HSE06": {"on_each_member's_sign": {"disagree": 0}, "on_each_pair's_order": {"disagree": 0}, "mean_difference": 0.605, "mean_absolute_difference_as_percent_of_the_mean_size": 41.3, "mean_absolute_difference_in_changes_between_members_as_percent_of_their_mean_size": 5.5}, "HISS against HSE06": {"on_each_member's_sign": {"disagree": 0}, "on_each_pair's_order": {"disagree": 0}, "mean_absolute_difference_as_percent_of_the_mean_size": 35.5, "mean_absolute_difference_in_changes_between_members_as_percent_of_their_mean_size": 2.4}}}, {"quantity": "the mean of the two charges' relaxation energies, in eV", "methods_and_checks": ["DFT, in supercells of 120 to 224 sites, with the screened hybrid HSE06, r²SCAN with 1/ε∞ of exact exchange (DD-r²SCAN), the middle-range hybrid HISS and plain r²SCAN. Each has its own band edges and its own curves, along the line between the two charges' minima. A small v is a vacancy. These missed their lab check: 20 in HSE06, mostly in GaN, were too large by 0.17 eV on average (53% of their mean), as an offset and not a factor, though changes within a host were good to 28%."], "members": [{"member": "(+2/+1)", "note": "Its own record has further notes. In DD-r²SCAN and HISS Li_Zn–v_Ga(+1) changes its electronic state on the way to the conduction band, probably as its remaining hole hops to the carrier's atom.", "DD-r²SCAN": 1.2, "HISS": 1.31}, {"member": "(+1/0)", "note": "Its own record has further notes. In HSE06 Li_Zn–v_Ga(0) changes its electronic state on the way to the conduction band, probably as its remaining hole hops to the carrier's atom.", "HSE06": 0.95}, {"member": "(0/-1)", "note": "Its own record has further notes.", "HSE06": 1.58}, {"member": "(-1/-2)", "note": "-2 is never the stable charge.", "HSE06": 1.44, "DD-r²SCAN": 1.5, "HISS": 1.58, "r²SCAN": 1.06}]}, {"quantity": "the classical barrier to capturing an electron, in eV, where the level is in the gap and the curves give one under 2.5", "methods_and_checks": ["DFT, in supercells of 120 to 224 sites, with the screened hybrid HSE06, r²SCAN with 1/ε∞ of exact exchange (DD-r²SCAN), the middle-range hybrid HISS and plain r²SCAN. Each has its own band edges and its own curves, along the line between the two charges' minima. A small v is a vacancy. These missed their lab check: half of 16 in HSE06 were 0.12 to 2.3 eV where the measured activation energy is under 0.09, so a high one doesn't show that the real capture is slow."], "members": [{"member": "(+2/+1)", "note": "Its own record has further notes. HSE06's, DD-r²SCAN's and HISS's rest on an extended curve. In DD-r²SCAN and HISS Li_Zn–v_Ga(+1) changes its electronic state on the way to the conduction band, probably as its remaining hole hops to the carrier's atom."}, {"member": "(+1/0)", "note": "Its own record has further notes. HSE06's rests on an extended curve. In HSE06 Li_Zn–v_Ga(0) changes its electronic state on the way to the conduction band, probably as its remaining hole hops to the carrier's atom."}, {"member": "(0/-1)", "note": "Its own record has further notes."}, {"member": "(-1/-2)", "note": "-2 is never the stable charge.", "DD-r²SCAN": 0.02, "HISS": 0.02}]}, {"quantity": "the classical barrier to capturing a hole, in eV, where the level is in the gap and the curves give one under 2.5", "methods_and_checks": ["DFT, in supercells of 120 to 224 sites, with the screened hybrid HSE06, r²SCAN with 1/ε∞ of exact exchange (DD-r²SCAN), the middle-range hybrid HISS and plain r²SCAN. Each has its own band edges and its own curves, along the line between the two charges' minima. A small v is a vacancy. These missed their lab check: half of 16 in HSE06 were 0.12 to 2.3 eV where the measured activation energy is under 0.09, so a high one doesn't show that the real capture is slow."], "members": [{"member": "(+2/+1)", "note": "Its own record has further notes. DD-r²SCAN's rests on an extended curve.", "HSE06": 0.02, "DD-r²SCAN": 0.02, "HISS": 0.0}, {"member": "(+1/0)", "note": "Its own record has further notes. HSE06's rests on an extended curve.", "HSE06": 0.0}, {"member": "(0/-1)", "note": "Its own record has further notes. HSE06's rests on an extended curve.", "HSE06": 0.04}, {"member": "(-1/-2)", "note": "-2 is never the stable charge. HSE06's, DD-r²SCAN's, HISS's and r²SCAN's rest on an extended curve."}]}]}